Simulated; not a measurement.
{"formula": "ScSbTe", "space_group": "Pnma", "property": "band gap under pressure", "method": {"name": "r²SCAN+rVV10, from cells of slightly less and more volume with the shape and atoms relaxed, at 0 K", "program": "dft", "known_error": "In our tests of r²SCAN on nine mostly stiff crystals without moments, the gap's dE/d ln V was on average 1.0 eV from the measured one and its dE/dP 7 meV per GPa, though a soft crystal's error per GPa can be many times that."}, "notes": ["The remaining notes are on the crystal's structure and ground state.", "The ground state's two gaps alone don't show whether spin–orbit coupling has inverted the bands.", "Without spin–orbit coupling, a narrow gap in r²SCAN+rVV10 of a compound of Sb, Te, Hg or Tl can be too wide as well as too narrow."], "caution": "Some of these results are doubtful; see the notes after them.", "structure": {"cell": {"a": 7.58, "b": 4.077, "c": 9.785}, "sites": [["Sc", "4c", 0.2292, 0.25, 0.1603], ["Sb", "4c", 0.1194, 0.25, 0.4552], ["Te", "4c", 0.0698, 0.25, 0.8467]], "relaxed_in": "r²SCAN+rVV10", "starting_structure": "a calculated one from the Alexandria database"}, "values": {"gap_slope_with_pressure_meV_per_GPa": -22.3, "gap_slope_with_log_volume_eV": 1.53, "least_direct_gap_slope_with_log_volume_eV": 0.81, "hydrostatic_bulk_modulus_GPa": 68.5}, "ground_state": {"method": "r²SCAN+rVV10", "program": "dft", "energy_above_hull_meV_per_atom": 65, "band_gap_eV": 0.09, "band_gap_with_spin_orbit_eV": 0.05, "magnetic_order": "none"}, "notes_on_the_results": {"notes": ["With 1% less and more volume (steps of 0.01 in ln V), and the shape and atoms relaxed, the pressure changes by +0.70 and −0.67 GPa, which is a bulk modulus of 68.5 GPa. Each 1% of volume changes a by 0.28%, b by 0.32% and c by 0.39%.", "The r²SCAN+rVV10 gap changes by −15 meV when squeezed and by +15 meV when stretched, so dE/d ln V is 1.53 eV and dE/dP is −22.3 meV per GPa.", "The least direct gap changes by −8 meV when squeezed and by +8 meV when stretched, so its dE/d ln V is 0.81 eV and its dE/dP is −11.7 meV per GPa.", "A slope of under 1 eV in the volume is within the method's error, so even its sign is unsure.", "Spin–orbit coupling may invert the bands, and these values, which leave it out, could then be far off."]}, "run_times": {"this_property": ["r²SCAN+rVV10 relaxation in a fixed cell, 8 runs (12 atoms, 126 k-points): from 11 s (3 steps) to 20 s (5 steps) on 16 vCPUs, summing to 2.0 min.", "r²SCAN+rVV10 single point with band energies, 3 runs (12 atoms): from 12 s (72 k-points, bands at 104 k-points) to 16 s (126 k-points, bands at 160 k-points) on 16 vCPUs, summing to 43 s.", "Together these used 43 vCPU-minutes."]}}